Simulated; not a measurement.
{"series": "XPS lines: the O vacancy in a stack of amorphous HfO₂ on amorphous InGaZn₄O₇, by its depth at interface 1, amorphous InGaZn₄O₇ under amorphous HfO₂", "what_changes": "its depth. The atom with the hole differs too, as each member says", "about": "These values are gathered from the members' own records, and the series may have further members that aren't given here. A pair of members is compared in the methods that have both. The methods disagree on it if two put it in opposite orders, each by more than any stated margin, and it's otherwise too close to tell if one is within that margin. Signs are counted likewise. A percentage is null where the mean size is within the margin. Agreement between methods doesn't show that they're right.", "quantities": [{"quantity": "the change that the defect makes in an atom's O 1s binding energy, in eV, with the defect in charge +2", "methods_and_checks": ["XPS binding energies by ΔSCF in VASP 6.6.1, with plane waves to 420 eV and PAW potentials, in the screened hybrid HSE06, the meta-GGA r²SCAN and the GGA PBEsol, each self-consistent. A binding energy is the total energy with one core electron taken from one atom, less the ground state's, with the atoms held. The valence electrons relax about the hole. The hole is spherical and has no spin, and the other core electrons are frozen, so there are no multiplets, spin–orbit splittings, satellites or widths. The structures were relaxed beforehand in our DFT code's HSE06. The runs have the one k-point (¼, ¼, ¼). The electron leaves the cell, and the hole's periodic images are removed by this study's own solution of Komsa and Pasquarello's model, with the layers' calculated optical permittivities. That leaves a lone hole at its nearest interface, with the thick layer on each side going on for ever, and with any layer of under 8.5 Å between them as it is. No layer has free carriers. The defect has the lowest form that a search found near its site, from starts that were built by rule or proposed by learned potentials. It's named as it was built, and its bonds show what it became. Only a few of the added and near atoms have a hole. Most near ones were picked for a bond to an added atom or for the largest change of their potential in our DFT code, so they aren't typical. Each charge has the spin that a search for lower electronic states found in our DFT code, and keeps it with the hole. Of the charges that stayed at the defect, those given are up to three that HSE06 has lowest as the Fermi level crosses the upper half of the gap of amorphous InGaZn₄O₇, with the one at its top, and the neutral one of a bare O vacancy. None under −4 was tried, and those over +4 only for some impurities and added protons. The defect's own images are removed by that model too, with static permittivities, and its cell is lined up with the clean stack at the far atoms. Each binding energy is calculated as a difference from the same line in a gas, and put on an absolute scale by the measured O 1s at 539.9 eV in H₂O (as given in Huang, J. Chem. Theory Comput., 20, 7990, 2024). A shift uses no measured value. The valence edge of amorphous InGaZn₄O₇ is its bulk's, at the layer's middle in the clean stack, in each functional's own bands, and a crystal's includes spin–orbit coupling. Its distance from this cell's last filled level is our DFT code's, with r²SCAN's for PBEsol. A measurement from the Fermi level is higher by that level's height over the edge. Against measurements, this study's HSE06 values (r²SCAN's at metals) were off on average by 0.32 eV (28.4%) in 55 shifts of atoms at interfaces or defects (with the right sign in 50 of the 51 of 0.3 eV or more), 0.33 eV (12.1%) in 16 shifts between layers (with the right sign in 16 of the 16 of 0.3 eV or more) and 0.42 eV (42% of a typical shift of 1 eV) in 38 lines counted from another element's or from a metal's Fermi level. Our marks are 25% with nine right signs in ten for each of the first two groups, and 0.5 eV for the third. By those, the first misses. Without GeO₂'s values, whose miss led us to change Ge's PAW file, the first group was 0.29 eV (26.6%) off, and the first misses. 49 more measured values have no calculated one. A measured peak's assignment to a bonding is itself often inferred, and some were measured on another shell, as Ga's and Ge's 3d. Of the shifts in the first two groups, O's 12 were 0.50 eV (32.1%) off. As a test of the frozen core, HSE06's shifts between gas molecules were set against all-electron ΔSCF in PySCF: O 1s was, on average over 15 shifts, 0.02 eV (1%) off. Each value is one atom's, in one small model, and atoms of one bonding differ by a few tenths of an eV in a glass. The core is frozen but for the hole."], "members": [{"member": "a vacancy of O (built at O138), 5.5 Å into the amorphous InGaZn₄O₇ from interface 1: O110, 4.9 Å from the defect's centre, with bonds to three Zn and one Ga", "note": "With the defect in charge +2, 7 bonds beyond the defect's own atoms have formed or broken, so the changes include a rearrangement of the stack.", "PBEsol": 0.6}, {"member": "a vacancy of O (built at O138), 5.5 Å into the amorphous InGaZn₄O₇ from interface 1: O124, 2.8 Å from the defect's centre, with bonds to two Zn and one In", "note": "With the defect in charge +2, 7 bonds beyond the defect's own atoms have formed or broken, so the changes include a rearrangement of the stack."}, {"member": "a vacancy of O (built at O84), 2.7 Å into the amorphous InGaZn₄O₇ from interface 1: O101, 2.4 Å from the defect's centre, with bonds to two Zn, one Ga and one In", "note": "With the defect in charge +2, 21 bonds beyond the defect's own atoms have formed or broken, so the changes include a rearrangement of the stack. "}, {"member": "a vacancy of O (built at O84), 2.7 Å into the amorphous InGaZn₄O₇ from interface 1: O78, 2.9 Å from the defect's centre, with bonds to three Zn and one Hf", "note": "With the defect in charge +2, 21 bonds beyond the defect's own atoms have formed or broken, so the changes include a rearrangement of the stack. "}, {"member": "a vacancy of O (built at O142), 0.6 Å into the amorphous InGaZn₄O₇ from interface 1: O190, 3.1 Å from the defect's centre, with bonds to two Zn, one Hf and one In", "note": "With the defect in charge +2, 22 bonds beyond the defect's own atoms have formed or broken, so the changes include a rearrangement of the stack. "}, {"member": "a vacancy of O (built at O142), 0.6 Å into the amorphous InGaZn₄O₇ from interface 1: O240, 4.4 Å from the defect's centre, with bonds to three Zn and one In", "note": "With the defect in charge +2, 22 bonds beyond the defect's own atoms have formed or broken, so the changes include a rearrangement of the stack. ", "r²SCAN": 0.8}, {"member": "a vacancy of O (built at O139), 3.7 Å into the amorphous HfO₂ from interface 1: O115, 3.1 Å from the defect's centre, with bonds to three Hf", "note": "With the defect in charge +2, the defect has rebonded, and left the site at which it was built; O77 lies 1.9 Å from its own site in the clean stack; O77 has moved onto the site of O139; 10 bonds beyond the defect's own atoms have formed or broken, so the changes include a rearrangement of the stack."}, {"member": "a vacancy of O (built at O139), 3.7 Å into the amorphous HfO₂ from interface 1: O77, 0.6 Å from the defect's centre, with bonds to three Hf", "note": "With the defect in charge +2, the defect has rebonded, and left the site at which it was built; O77 lies 1.9 Å from its own site in the clean stack; O77 has moved onto the site of O139; 10 bonds beyond the defect's own atoms have formed or broken, so the changes include a rearrangement of the stack."}]}, {"quantity": "the change that the defect makes in an atom's O 1s binding energy, in eV, with the defect in charge 0", "methods_and_checks": ["XPS binding energies by ΔSCF in VASP 6.6.1, with plane waves to 420 eV and PAW potentials, in the screened hybrid HSE06, the meta-GGA r²SCAN and the GGA PBEsol, each self-consistent. A binding energy is the total energy with one core electron taken from one atom, less the ground state's, with the atoms held. The valence electrons relax about the hole. The hole is spherical and has no spin, and the other core electrons are frozen, so there are no multiplets, spin–orbit splittings, satellites or widths. The structures were relaxed beforehand in our DFT code's HSE06. The runs have the one k-point (¼, ¼, ¼). The electron leaves the cell, and the hole's periodic images are removed by this study's own solution of Komsa and Pasquarello's model, with the layers' calculated optical permittivities. That leaves a lone hole at its nearest interface, with the thick layer on each side going on for ever, and with any layer of under 8.5 Å between them as it is. No layer has free carriers. The defect has the lowest form that a search found near its site, from starts that were built by rule or proposed by learned potentials. It's named as it was built, and its bonds show what it became. Only a few of the added and near atoms have a hole. Most near ones were picked for a bond to an added atom or for the largest change of their potential in our DFT code, so they aren't typical. Each charge has the spin that a search for lower electronic states found in our DFT code, and keeps it with the hole. Of the charges that stayed at the defect, those given are up to three that HSE06 has lowest as the Fermi level crosses the upper half of the gap of amorphous InGaZn₄O₇, with the one at its top, and the neutral one of a bare O vacancy. None under −4 was tried, and those over +4 only for some impurities and added protons. The defect's own images are removed by that model too, with static permittivities, and its cell is lined up with the clean stack at the far atoms. Each binding energy is calculated as a difference from the same line in a gas, and put on an absolute scale by the measured O 1s at 539.9 eV in H₂O (as given in Huang, J. Chem. Theory Comput., 20, 7990, 2024). A shift uses no measured value. The valence edge of amorphous InGaZn₄O₇ is its bulk's, at the layer's middle in the clean stack, in each functional's own bands, and a crystal's includes spin–orbit coupling. Its distance from this cell's last filled level is our DFT code's, with r²SCAN's for PBEsol. A measurement from the Fermi level is higher by that level's height over the edge. Against measurements, this study's HSE06 values (r²SCAN's at metals) were off on average by 0.32 eV (28.4%) in 55 shifts of atoms at interfaces or defects (with the right sign in 50 of the 51 of 0.3 eV or more), 0.33 eV (12.1%) in 16 shifts between layers (with the right sign in 16 of the 16 of 0.3 eV or more) and 0.42 eV (42% of a typical shift of 1 eV) in 38 lines counted from another element's or from a metal's Fermi level. Our marks are 25% with nine right signs in ten for each of the first two groups, and 0.5 eV for the third. By those, the first misses. Without GeO₂'s values, whose miss led us to change Ge's PAW file, the first group was 0.29 eV (26.6%) off, and the first misses. 49 more measured values have no calculated one. A measured peak's assignment to a bonding is itself often inferred, and some were measured on another shell, as Ga's and Ge's 3d. Of the shifts in the first two groups, O's 12 were 0.50 eV (32.1%) off. As a test of the frozen core, HSE06's shifts between gas molecules were set against all-electron ΔSCF in PySCF: O 1s was, on average over 15 shifts, 0.02 eV (1%) off. Each value is one atom's, in one small model, and atoms of one bonding differ by a few tenths of an eV in a glass. The core is frozen but for the hole."], "members": [{"member": "a vacancy of O (built at O138), 5.5 Å into the amorphous InGaZn₄O₇ from interface 1: O110, 5.0 Å from the defect's centre, with bonds to three Zn and one Ga", "HSE06": 0.27, "PBEsol": 0.26}, {"member": "a vacancy of O (built at O138), 5.5 Å into the amorphous InGaZn₄O₇ from interface 1: O124, 2.9 Å from the defect's centre, with bonds to three Zn and one In", "HSE06": -0.07, "r²SCAN": -0.04, "PBEsol": 0.0}, {"member": "a vacancy of O (built at O84), 2.7 Å into the amorphous InGaZn₄O₇ from interface 1: O101, 2.6 Å from the defect's centre, with bonds to two Zn, one Ga and one In", "HSE06": -0.36, "r²SCAN": -0.33}, {"member": "a vacancy of O (built at O84), 2.7 Å into the amorphous InGaZn₄O₇ from interface 1: O78, 3.1 Å from the defect's centre, with bonds to two Zn and one Hf", "HSE06": 0.04, "r²SCAN": 0.04, "PBEsol": 0.05}, {"member": "a vacancy of O (built at O142), 0.6 Å into the amorphous InGaZn₄O₇ from interface 1: O190, 2.3 Å from the defect's centre, with bonds to two Zn, one Hf and one In", "r²SCAN": 0.32, "PBEsol": 0.33}, {"member": "a vacancy of O (built at O142), 0.6 Å into the amorphous InGaZn₄O₇ from interface 1: O240, 5.0 Å from the defect's centre, with bonds to two In and two Zn", "HSE06": 0.01, "r²SCAN": 0.02, "PBEsol": 0.02}]}, {"quantity": "the change that the defect makes in an atom's Zn 2p binding energy, in eV, with the defect in charge 0", "methods_and_checks": ["XPS binding energies by ΔSCF in VASP 6.6.1, with plane waves to 420 eV and PAW potentials, in the screened hybrid HSE06, the meta-GGA r²SCAN and the GGA PBEsol, each self-consistent. A binding energy is the total energy with one core electron taken from one atom, less the ground state's, with the atoms held. The valence electrons relax about the hole. The hole is spherical and has no spin, and the other core electrons are frozen, so there are no multiplets, spin–orbit splittings, satellites or widths. The structures were relaxed beforehand in our DFT code's HSE06. The runs have the one k-point (¼, ¼, ¼). The electron leaves the cell, and the hole's periodic images are removed by this study's own solution of Komsa and Pasquarello's model, with the layers' calculated optical permittivities. That leaves a lone hole at its nearest interface, with the thick layer on each side going on for ever, and with any layer of under 8.5 Å between them as it is. No layer has free carriers. The defect has the lowest form that a search found near its site, from starts that were built by rule or proposed by learned potentials. It's named as it was built, and its bonds show what it became. Only a few of the added and near atoms have a hole. Most near ones were picked for a bond to an added atom or for the largest change of their potential in our DFT code, so they aren't typical. Each charge has the spin that a search for lower electronic states found in our DFT code, and keeps it with the hole. Of the charges that stayed at the defect, those given are up to three that HSE06 has lowest as the Fermi level crosses the upper half of the gap of amorphous InGaZn₄O₇, with the one at its top, and the neutral one of a bare O vacancy. None under −4 was tried, and those over +4 only for some impurities and added protons. The defect's own images are removed by that model too, with static permittivities, and its cell is lined up with the clean stack at the far atoms. Each binding energy is calculated as a difference from the same line in a gas, and put on an absolute scale by the measured Zn 2p₃/₂ at 1029.1 eV in Zn (as given in J. Chem. Phys., 68, 696, 1978). A shift uses no measured value. The valence edge of amorphous InGaZn₄O₇ is its bulk's, at the layer's middle in the clean stack, in each functional's own bands, and a crystal's includes spin–orbit coupling. Its distance from this cell's last filled level is our DFT code's, with r²SCAN's for PBEsol. A measurement from the Fermi level is higher by that level's height over the edge. Against measurements, this study's HSE06 values (r²SCAN's at metals) were off on average by 0.32 eV (28.4%) in 55 shifts of atoms at interfaces or defects (with the right sign in 50 of the 51 of 0.3 eV or more), 0.33 eV (12.1%) in 16 shifts between layers (with the right sign in 16 of the 16 of 0.3 eV or more) and 0.42 eV (42% of a typical shift of 1 eV) in 38 lines counted from another element's or from a metal's Fermi level. Our marks are 25% with nine right signs in ten for each of the first two groups, and 0.5 eV for the third. By those, the first misses. Without GeO₂'s values, whose miss led us to change Ge's PAW file, the first group was 0.29 eV (26.6%) off, and the first misses. 49 more measured values have no calculated one. A measured peak's assignment to a bonding is itself often inferred, and some were measured on another shell, as Ga's and Ge's 3d. As a test of the frozen core, HSE06's shifts between gas molecules were set against all-electron ΔSCF in PySCF: Zn 2p was, on average over 2 shifts, 0.07 eV (5%) too small. Each value is one atom's, in one small model, and atoms of one bonding differ by a few tenths of an eV in a glass. The core is frozen but for the hole."], "members": [{"member": "a vacancy of O (built at O138), 5.5 Å into the amorphous InGaZn₄O₇ from interface 1: Zn39, 1.8 Å from the defect's centre, with bonds to three O and one Zn", "HSE06": 0.04, "r²SCAN": 0.06, "PBEsol": 0.09}, {"member": "a vacancy of O (built at O84), 2.7 Å into the amorphous InGaZn₄O₇ from interface 1: Zn35, 1.7 Å from the defect's centre, with bonds to three O and one Zn", "r²SCAN": 0.13, "PBEsol": 0.13}, {"member": "a vacancy of O (built at O142), 0.6 Å into the amorphous InGaZn₄O₇ from interface 1: Zn53, 2.0 Å from the defect's centre, with bonds to four O", "r²SCAN": -0.1, "PBEsol": -0.09}]}, {"quantity": "the change that the defect makes in an atom's Zn 2p binding energy, in eV, with the defect in charge +2", "methods_and_checks": ["XPS binding energies by ΔSCF in VASP 6.6.1, with plane waves to 420 eV and PAW potentials, in the screened hybrid HSE06, the meta-GGA r²SCAN and the GGA PBEsol, each self-consistent. A binding energy is the total energy with one core electron taken from one atom, less the ground state's, with the atoms held. The valence electrons relax about the hole. The hole is spherical and has no spin, and the other core electrons are frozen, so there are no multiplets, spin–orbit splittings, satellites or widths. The structures were relaxed beforehand in our DFT code's HSE06. The runs have the one k-point (¼, ¼, ¼). The electron leaves the cell, and the hole's periodic images are removed by this study's own solution of Komsa and Pasquarello's model, with the layers' calculated optical permittivities. That leaves a lone hole at its nearest interface, with the thick layer on each side going on for ever, and with any layer of under 8.5 Å between them as it is. No layer has free carriers. The defect has the lowest form that a search found near its site, from starts that were built by rule or proposed by learned potentials. It's named as it was built, and its bonds show what it became. Only a few of the added and near atoms have a hole. Most near ones were picked for a bond to an added atom or for the largest change of their potential in our DFT code, so they aren't typical. Each charge has the spin that a search for lower electronic states found in our DFT code, and keeps it with the hole. Of the charges that stayed at the defect, those given are up to three that HSE06 has lowest as the Fermi level crosses the upper half of the gap of amorphous InGaZn₄O₇, with the one at its top, and the neutral one of a bare O vacancy. None under −4 was tried, and those over +4 only for some impurities and added protons. The defect's own images are removed by that model too, with static permittivities, and its cell is lined up with the clean stack at the far atoms. Each binding energy is calculated as a difference from the same line in a gas, and put on an absolute scale by the measured Zn 2p₃/₂ at 1029.1 eV in Zn (as given in J. Chem. Phys., 68, 696, 1978). A shift uses no measured value. The valence edge of amorphous InGaZn₄O₇ is its bulk's, at the layer's middle in the clean stack, in each functional's own bands, and a crystal's includes spin–orbit coupling. Its distance from this cell's last filled level is our DFT code's, with r²SCAN's for PBEsol. A measurement from the Fermi level is higher by that level's height over the edge. Against measurements, this study's HSE06 values (r²SCAN's at metals) were off on average by 0.32 eV (28.4%) in 55 shifts of atoms at interfaces or defects (with the right sign in 50 of the 51 of 0.3 eV or more), 0.33 eV (12.1%) in 16 shifts between layers (with the right sign in 16 of the 16 of 0.3 eV or more) and 0.42 eV (42% of a typical shift of 1 eV) in 38 lines counted from another element's or from a metal's Fermi level. Our marks are 25% with nine right signs in ten for each of the first two groups, and 0.5 eV for the third. By those, the first misses. Without GeO₂'s values, whose miss led us to change Ge's PAW file, the first group was 0.29 eV (26.6%) off, and the first misses. 49 more measured values have no calculated one. A measured peak's assignment to a bonding is itself often inferred, and some were measured on another shell, as Ga's and Ge's 3d. As a test of the frozen core, HSE06's shifts between gas molecules were set against all-electron ΔSCF in PySCF: Zn 2p was, on average over 2 shifts, 0.07 eV (5%) too small. Each value is one atom's, in one small model, and atoms of one bonding differ by a few tenths of an eV in a glass. The core is frozen but for the hole."], "members": [{"member": "a vacancy of O (built at O138), 5.5 Å into the amorphous InGaZn₄O₇ from interface 1: Zn39, 2.9 Å from the defect's centre, with bonds to three O", "note": "With the defect in charge +2, 7 bonds beyond the defect's own atoms have formed or broken, so the changes include a rearrangement of the stack."}, {"member": "a vacancy of O (built at O84), 2.7 Å into the amorphous InGaZn₄O₇ from interface 1: Zn35, 2.7 Å from the defect's centre, with bonds to four O", "note": "With the defect in charge +2, 21 bonds beyond the defect's own atoms have formed or broken, so the changes include a rearrangement of the stack. ", "PBEsol": 0.5}, {"member": "a vacancy of O (built at O142), 0.6 Å into the amorphous InGaZn₄O₇ from interface 1: Zn53, 2.6 Å from the defect's centre, with bonds to four O", "note": "With the defect in charge +2, 22 bonds beyond the defect's own atoms have formed or broken, so the changes include a rearrangement of the stack. "}]}, {"quantity": "the change that the defect makes in an atom's Ga 2p binding energy, in eV, with the defect in charge 0", "methods_and_checks": ["XPS binding energies by ΔSCF in VASP 6.6.1, with plane waves to 420 eV and PAW potentials, in the screened hybrid HSE06, the meta-GGA r²SCAN and the GGA PBEsol, each self-consistent. A binding energy is the total energy with one core electron taken from one atom, less the ground state's, with the atoms held. The valence electrons relax about the hole. The hole is spherical and has no spin, and the other core electrons are frozen, so there are no multiplets, spin–orbit splittings, satellites or widths. The structures were relaxed beforehand in our DFT code's HSE06. The runs have the one k-point (¼, ¼, ¼). The electron leaves the cell, and the hole's periodic images are removed by this study's own solution of Komsa and Pasquarello's model, with the layers' calculated optical permittivities. That leaves a lone hole at its nearest interface, with the thick layer on each side going on for ever, and with any layer of under 8.5 Å between them as it is. No layer has free carriers. The defect has the lowest form that a search found near its site, from starts that were built by rule or proposed by learned potentials. It's named as it was built, and its bonds show what it became. Only a few of the added and near atoms have a hole. Most near ones were picked for a bond to an added atom or for the largest change of their potential in our DFT code, so they aren't typical. Each charge has the spin that a search for lower electronic states found in our DFT code, and keeps it with the hole. Of the charges that stayed at the defect, those given are up to three that HSE06 has lowest as the Fermi level crosses the upper half of the gap of amorphous InGaZn₄O₇, with the one at its top, and the neutral one of a bare O vacancy. None under −4 was tried, and those over +4 only for some impurities and added protons. The defect's own images are removed by that model too, with static permittivities, and its cell is lined up with the clean stack at the far atoms. Each binding energy is calculated as a difference from the same line in a gas. A shift uses no measured value. The valence edge of amorphous InGaZn₄O₇ is its bulk's, at the layer's middle in the clean stack, in each functional's own bands, and a crystal's includes spin–orbit coupling. Its distance from this cell's last filled level is our DFT code's, with r²SCAN's for PBEsol. A measurement from the Fermi level is higher by that level's height over the edge. Against measurements, this study's HSE06 values (r²SCAN's at metals) were off on average by 0.32 eV (28.4%) in 55 shifts of atoms at interfaces or defects (with the right sign in 50 of the 51 of 0.3 eV or more), 0.33 eV (12.1%) in 16 shifts between layers (with the right sign in 16 of the 16 of 0.3 eV or more) and 0.42 eV (42% of a typical shift of 1 eV) in 38 lines counted from another element's or from a metal's Fermi level. Our marks are 25% with nine right signs in ten for each of the first two groups, and 0.5 eV for the third. By those, the first misses. Without GeO₂'s values, whose miss led us to change Ge's PAW file, the first group was 0.29 eV (26.6%) off, and the first misses. 49 more measured values have no calculated one. A measured peak's assignment to a bonding is itself often inferred, and some were measured on another shell, as Ga's and Ge's 3d. Of the shifts in the first two groups, Ga's 6 were 0.39 eV (55%) off, too small. As a test of the frozen core, HSE06's shifts between gas molecules were set against all-electron ΔSCF in PySCF: Ga 2p was, on average over 2 shifts, 0.08 eV (5%) too large. Each value is one atom's, in one small model, and atoms of one bonding differ by a few tenths of an eV in a glass. The core is frozen but for the hole."], "members": [{"member": "a vacancy of O (built at O84), 2.7 Å into the amorphous InGaZn₄O₇ from interface 1: Ga7, 1.5 Å from the defect's centre, with bonds to three O", "HSE06": -0.35, "r²SCAN": -0.34}, {"member": "a vacancy of O (built at O142), 0.6 Å into the amorphous InGaZn₄O₇ from interface 1: Ga6, 1.5 Å from the defect's centre, with bonds to three O and one Hf", "HSE06": -0.79, "r²SCAN": -0.77}]}, {"quantity": "the change that the defect makes in an atom's Ga 2p binding energy, in eV, with the defect in charge +2", "methods_and_checks": ["XPS binding energies by ΔSCF in VASP 6.6.1, with plane waves to 420 eV and PAW potentials, in the screened hybrid HSE06, the meta-GGA r²SCAN and the GGA PBEsol, each self-consistent. A binding energy is the total energy with one core electron taken from one atom, less the ground state's, with the atoms held. The valence electrons relax about the hole. The hole is spherical and has no spin, and the other core electrons are frozen, so there are no multiplets, spin–orbit splittings, satellites or widths. The structures were relaxed beforehand in our DFT code's HSE06. The runs have the one k-point (¼, ¼, ¼). The electron leaves the cell, and the hole's periodic images are removed by this study's own solution of Komsa and Pasquarello's model, with the layers' calculated optical permittivities. That leaves a lone hole at its nearest interface, with the thick layer on each side going on for ever, and with any layer of under 8.5 Å between them as it is. No layer has free carriers. The defect has the lowest form that a search found near its site, from starts that were built by rule or proposed by learned potentials. It's named as it was built, and its bonds show what it became. Only a few of the added and near atoms have a hole. Most near ones were picked for a bond to an added atom or for the largest change of their potential in our DFT code, so they aren't typical. Each charge has the spin that a search for lower electronic states found in our DFT code, and keeps it with the hole. Of the charges that stayed at the defect, those given are up to three that HSE06 has lowest as the Fermi level crosses the upper half of the gap of amorphous InGaZn₄O₇, with the one at its top, and the neutral one of a bare O vacancy. None under −4 was tried, and those over +4 only for some impurities and added protons. The defect's own images are removed by that model too, with static permittivities, and its cell is lined up with the clean stack at the far atoms. Each binding energy is calculated as a difference from the same line in a gas. A shift uses no measured value. The valence edge of amorphous InGaZn₄O₇ is its bulk's, at the layer's middle in the clean stack, in each functional's own bands, and a crystal's includes spin–orbit coupling. Its distance from this cell's last filled level is our DFT code's, with r²SCAN's for PBEsol. A measurement from the Fermi level is higher by that level's height over the edge. Against measurements, this study's HSE06 values (r²SCAN's at metals) were off on average by 0.32 eV (28.4%) in 55 shifts of atoms at interfaces or defects (with the right sign in 50 of the 51 of 0.3 eV or more), 0.33 eV (12.1%) in 16 shifts between layers (with the right sign in 16 of the 16 of 0.3 eV or more) and 0.42 eV (42% of a typical shift of 1 eV) in 38 lines counted from another element's or from a metal's Fermi level. Our marks are 25% with nine right signs in ten for each of the first two groups, and 0.5 eV for the third. By those, the first misses. Without GeO₂'s values, whose miss led us to change Ge's PAW file, the first group was 0.29 eV (26.6%) off, and the first misses. 49 more measured values have no calculated one. A measured peak's assignment to a bonding is itself often inferred, and some were measured on another shell, as Ga's and Ge's 3d. Of the shifts in the first two groups, Ga's 6 were 0.39 eV (55%) off, too small. As a test of the frozen core, HSE06's shifts between gas molecules were set against all-electron ΔSCF in PySCF: Ga 2p was, on average over 2 shifts, 0.08 eV (5%) too large. Each value is one atom's, in one small model, and atoms of one bonding differ by a few tenths of an eV in a glass. The core is frozen but for the hole."], "members": [{"member": "a vacancy of O (built at O84), 2.7 Å into the amorphous InGaZn₄O₇ from interface 1: Ga7, 2.8 Å from the defect's centre, with bonds to four O", "note": "With the defect in charge +2, 21 bonds beyond the defect's own atoms have formed or broken, so the changes include a rearrangement of the stack. "}, {"member": "a vacancy of O (built at O142), 0.6 Å into the amorphous InGaZn₄O₇ from interface 1: Ga6, 2.8 Å from the defect's centre, with bonds to four O", "note": "With the defect in charge +2, 22 bonds beyond the defect's own atoms have formed or broken, so the changes include a rearrangement of the stack. "}]}, {"quantity": "the change that the defect makes in an atom's Hf 4f binding energy, in eV, with the defect in charge +2", "methods_and_checks": ["XPS binding energies by ΔSCF in VASP 6.6.1, with plane waves to 420 eV and PAW potentials, in the screened hybrid HSE06, the meta-GGA r²SCAN and the GGA PBEsol, each self-consistent. A binding energy is the total energy with one core electron taken from one atom, less the ground state's, with the atoms held. The valence electrons relax about the hole. The hole is spherical and has no spin, and the other core electrons are frozen, so there are no multiplets, spin–orbit splittings, satellites or widths. The structures were relaxed beforehand in our DFT code's HSE06. The runs have the one k-point (¼, ¼, ¼). The electron leaves the cell, and the hole's periodic images are removed by this study's own solution of Komsa and Pasquarello's model, with the layers' calculated optical permittivities. That leaves a lone hole at its nearest interface, with the thick layer on each side going on for ever, and with any layer of under 8.5 Å between them as it is. No layer has free carriers. The defect has the lowest form that a search found near its site, from starts that were built by rule or proposed by learned potentials. It's named as it was built, and its bonds show what it became. Only a few of the added and near atoms have a hole. Most near ones were picked for a bond to an added atom or for the largest change of their potential in our DFT code, so they aren't typical. Each charge has the spin that a search for lower electronic states found in our DFT code, and keeps it with the hole. Of the charges that stayed at the defect, those given are up to three that HSE06 has lowest as the Fermi level crosses the upper half of the gap of amorphous InGaZn₄O₇, with the one at its top, and the neutral one of a bare O vacancy. None under −4 was tried, and those over +4 only for some impurities and added protons. The defect's own images are removed by that model too, with static permittivities, and its cell is lined up with the clean stack at the far atoms. Each binding energy is calculated as a difference from the same line in a gas. A shift uses no measured value. The valence edge of amorphous InGaZn₄O₇ is its bulk's, at the layer's middle in the clean stack, in each functional's own bands, and a crystal's includes spin–orbit coupling. Its distance from this cell's last filled level is our DFT code's, with r²SCAN's for PBEsol. A measurement from the Fermi level is higher by that level's height over the edge. Against measurements, this study's HSE06 values (r²SCAN's at metals) were off on average by 0.32 eV (28.4%) in 55 shifts of atoms at interfaces or defects (with the right sign in 50 of the 51 of 0.3 eV or more), 0.33 eV (12.1%) in 16 shifts between layers (with the right sign in 16 of the 16 of 0.3 eV or more) and 0.42 eV (42% of a typical shift of 1 eV) in 38 lines counted from another element's or from a metal's Fermi level. Our marks are 25% with nine right signs in ten for each of the first two groups, and 0.5 eV for the third. By those, the first misses. Without GeO₂'s values, whose miss led us to change Ge's PAW file, the first group was 0.29 eV (26.6%) off, and the first misses. 49 more measured values have no calculated one. A measured peak's assignment to a bonding is itself often inferred, and some were measured on another shell, as Ga's and Ge's 3d. As a test of the frozen core, HSE06's shifts between gas molecules were set against all-electron ΔSCF in PySCF: Hf 4f was, on average over 3 shifts, 0.29 eV (21%) too large. Each value is one atom's, in one small model, and atoms of one bonding differ by a few tenths of an eV in a glass. The core is frozen but for the hole."], "members": [{"member": "a vacancy of O (built at O142), 0.6 Å into the amorphous InGaZn₄O₇ from interface 1: Hf174, 2.4 Å from the defect's centre, with bonds to five O", "note": "With the defect in charge +2, 22 bonds beyond the defect's own atoms have formed or broken, so the changes include a rearrangement of the stack. ", "r²SCAN": 0.4}, {"member": "a vacancy of O (built at O139), 3.7 Å into the amorphous HfO₂ from interface 1: Hf172, 1.9 Å from the defect's centre, with bonds to seven O", "note": "With the defect in charge +2, the defect has rebonded, and left the site at which it was built; O77 lies 1.9 Å from its own site in the clean stack; O77 has moved onto the site of O139; 10 bonds beyond the defect's own atoms have formed or broken, so the changes include a rearrangement of the stack.", "HSE06": 0.48, "r²SCAN": 0.45, "PBEsol": 0.41}]}]}